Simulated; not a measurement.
{"formula": "GdRh", "space_group": "Pm-3m", "property": "Mössbauer parameters", "of": {"nucleus": "155Gd"}, "method": {"name": "r²SCAN", "program": "dft", "known_error": "In our tests its isomer shifts missed 17 measured ones by 0.02 mm/s on average, of a range of 0.7."}, "notes": ["The parameters are for atoms at rest. Velocities are for the γ ray of 86.5 keV.", "The isomer shift is against a source in SmPd₃, from the density at the nucleus by a straight line that is fitted to the measured shifts of 17 sites. Thirteen of those sites are in closely related silicides, and none is in an oxide.", "The remaining notes are on the crystal's structure and ground state.", "r²SCAN can give a metal moments that are too large, or that the real one lacks, and can choose the wrong order."], "caution": "The crystal's structure or ground state is in some doubt; see the notes after the results.", "structure": {"cell": {"a": 3.447}, "sites": [["Gd", "1a", 0, 0, 0], ["Rh", "1b", 0.5, 0.5, 0.5]], "relaxed_in": "r²SCAN", "starting_structure": "a measured one from the Crystallography Open Database"}, "values": {"sites": {"Gd": {"isomer_shift_mm_per_s": 0.04, "quadrupole_coupling_mm_per_s": 0}}}, "ground_state": {"method": "r²SCAN", "program": "dft", "energy_above_hull_meV_per_atom": 0, "magnetic_order": "ferromagnetic"}, "notes_on_the_results": {"notes": ["No hyperfine field is given, since in our tests at Eu and Gd its contact part was 3 to 8 times the whole measured field.", "The remaining notes are on the crystal's structure and ground state.", "Learned potentials relaxed some other structures of this formula and put them higher, and DFT didn't calculate them, so one may still be lower."]}, "run_times": {"this_property": ["r²SCAN single point with electric field gradients, 2 runs (2 atoms, spin-polarised): 37 s (9,826 k-points) and 77 s (24,334 k-points) on 4 vCPUs (AMD EPYC)."]}}